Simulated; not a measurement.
{"formula": "C12H12Cl2CoN2", "space_group": "P-1", "property": "electric field gradients and quadrupole couplings", "method": {"name": "r²SCAN+rVV10", "program": "dft", "known_error": "In our tests on 74 crystals, none a known magnet or with a U, 83 quadrupole couplings lay typically 10% from the measured ones, but small ones can be far off, and in four salts with nearly degenerate d orbitals Fe's Mössbauer splittings were mostly 1.6 to 3 times too large."}, "notes": ["The gradients are for atoms at rest. Vzz is the tensor's principal value of largest size. A coupling is the size of eQVzz/h, for the isotope's tabulated quadrupole moment Q (Stone, IAEA, INDC(NDS)-0833, 2021). A site's number counts its element's sites in the structure's order.", "The gradients are those of the magnetic state, whose order, uneven filling of the orbitals or slight distortion can give a site a gradient or an asymmetry that the structure's symmetry forbids. Where it makes a site's atoms differ, the largest is given. An NQR line leaves out the hyperfine field of that order, which would split it.", "Our tests had no ²H, and no ¹⁴N in a molecule. Where water or a CH₃, NH₃ or NH₄ group turns, a measured coupling is an average, and can be far smaller.", "The remaining notes are on the crystal's structure and ground state.", "Without a U, the gap in r²SCAN+rVV10 of a compound with moments on an open d shell can be several times too narrow.", "r²SCAN+rVV10 can choose the wrong magnetic order, or give one to a crystal that really has none."], "caution": "Some of these results are doubtful; see the notes after them.", "structure": {"cell": {"a": 5.283, "b": 8.732, "c": 13.589, "alpha": 86.93, "beta": 82.76, "gamma": 86.62}, "sites": [["N", "2i", 0.1401, 0.1797, 0.334], ["N", "2i", 0.2311, 0.8844, 0.1849], ["H", "2i", 0.0225, 0.9602, 0.8768], ["H", "2i", 0.0172, 0.7151, 0.7853], ["H", "2i", 0.0476, 0.7676, 0.4248], ["H", "2i", 0.1646, 0.5575, 0.9065], ["H", "2i", 0.2258, 0.1553, 0.9612], ["H", "2i", 0.2686, 0.0853, 0.4627], ["H", "2i", 0.2659, 0.4171, 0.9929], ["H", "2i", 0.2853, 0.5032, 0.1595], ["H", "2i", 0.3106, 0.5045, 0.423], ["H", "2i", 0.342, 0.5579, 0.6844], ["H", "2i", 0.467, 0.7142, 0.2406], ["H", "2i", 0.4672, 0.3565, 0.5701], ["Co", "2i", 0.3897, 0.0511, 0.2465], ["C", "2i", 0.012, 0.6567, 0.0923], ["C", "2i", 0.0291, 0.7221, 0.705], ["C", "2i", 0.0411, 0.9198, 0.1296], ["C", "2i", 0.0479, 0.7511, 0.5045], ["C", "2i", 0.0724, 0.1898, 0.9173], ["C", "2i", 0.0992, 0.4652, 0.9596], ["C", "2i", 0.1294, 0.1656, 0.4335], ["C", "2i", 0.2095, 0.6207, 0.1504], ["C", "2i", 0.2115, 0.6345, 0.6474], ["C", "2i", 0.2243, 0.6478, 0.5442], ["C", "2i", 0.3129, 0.7364, 0.1952], ["C", "2i", 0.4158, 0.5594, 0.475], ["Cl", "2i", 0.3476, 0.069, 0.6556], ["Cl", "2i", 0.4771, 0.7901, 0.8813]], "relaxed_in": "r²SCAN+rVV10", "starting_structure": "a measured one from the Crystallography Open Database"}, "values": {"sites": {"N1": {"Vzz_1e21_V_per_m2": -5.88, "asymmetry": 0.08, "isotope": "14N", "quadrupole_coupling_size_MHz": 2.91, "highest_NQR_line_MHz": 2.24}, "N2": {"Vzz_1e21_V_per_m2": -5.79, "asymmetry": 0.04, "isotope": "14N", "quadrupole_coupling_size_MHz": 2.86, "highest_NQR_line_MHz": 2.18}, "H1": {"Vzz_1e21_V_per_m2": 2.76, "asymmetry": 0.08, "isotope": "2H", "quadrupole_coupling_size_MHz": 0.191, "highest_NQR_line_MHz": 0.147}, "H2": {"Vzz_1e21_V_per_m2": 2.8, "asymmetry": 0.09, "isotope": "2H", "quadrupole_coupling_size_MHz": 0.194, "highest_NQR_line_MHz": 0.15}, "H3": {"Vzz_1e21_V_per_m2": 2.82, "asymmetry": 0.06, "isotope": "2H", "quadrupole_coupling_size_MHz": 0.195, "highest_NQR_line_MHz": 0.149}, "H4": {"Vzz_1e21_V_per_m2": 2.69, "asymmetry": 0.02, "isotope": "2H", "quadrupole_coupling_size_MHz": 0.186, "highest_NQR_line_MHz": 0.14}, "H5": {"Vzz_1e21_V_per_m2": 2.77, "asymmetry": 0.06, "isotope": "2H", "quadrupole_coupling_size_MHz": 0.192, "highest_NQR_line_MHz": 0.146}, "H6": {"Vzz_1e21_V_per_m2": 2.72, "asymmetry": 0.06, "isotope": "2H", "quadrupole_coupling_size_MHz": 0.188, "highest_NQR_line_MHz": 0.144}, "H7": {"Vzz_1e21_V_per_m2": 2.67, "asymmetry": 0.04, "isotope": "2H", "quadrupole_coupling_size_MHz": 0.185, "highest_NQR_line_MHz": 0.14}, "H8": {"Vzz_1e21_V_per_m2": 2.76, "asymmetry": 0.07, "isotope": "2H", "quadrupole_coupling_size_MHz": 0.191, "highest_NQR_line_MHz": 0.147}, "H9": {"Vzz_1e21_V_per_m2": 2.69, "asymmetry": 0.05, "isotope": "2H", "quadrupole_coupling_size_MHz": 0.186, "highest_NQR_line_MHz": 0.141}, "H10": {"Vzz_1e21_V_per_m2": 2.91, "asymmetry": 0.07, "isotope": "2H", "quadrupole_coupling_size_MHz": 0.201, "highest_NQR_line_MHz": 0.155}, "H11": {"Vzz_1e21_V_per_m2": 2.78, "asymmetry": 0.08, "isotope": "2H", "quadrupole_coupling_size_MHz": 0.192, "highest_NQR_line_MHz": 0.148}, "H12": {"Vzz_1e21_V_per_m2": 2.59, "asymmetry": 0.03, "isotope": "2H", "quadrupole_coupling_size_MHz": 0.179, "highest_NQR_line_MHz": 0.135}, "Co": {"Vzz_1e21_V_per_m2": -6.12, "asymmetry": 0.43, "isotope": "59Co", "quadrupole_coupling_size_MHz": 62.1, "highest_NQR_line_MHz": 13.1}, "C1": {"Vzz_1e21_V_per_m2": 3.99, "asymmetry": 0.14}, "C2": {"Vzz_1e21_V_per_m2": 2.97, "asymmetry": 0.82}, "C3": {"Vzz_1e21_V_per_m2": 3.09, "asymmetry": 0.86}, "C4": {"Vzz_1e21_V_per_m2": 2.85, "asymmetry": 0.06}, "C5": {"Vzz_1e21_V_per_m2": 2.87, "asymmetry": 0.03}, "C6": {"Vzz_1e21_V_per_m2": -1.07, "asymmetry": 0.83}, "C7": {"Vzz_1e21_V_per_m2": 3.23, "asymmetry": 0.94}, "C8": {"Vzz_1e21_V_per_m2": 2.76, "asymmetry": 0.05}, "C9": {"Vzz_1e21_V_per_m2": 2.58, "asymmetry": 0.1}, "C10": {"Vzz_1e21_V_per_m2": 3.95, "asymmetry": 0.19}, "C11": {"Vzz_1e21_V_per_m2": 2.88, "asymmetry": 0.93}, "C12": {"Vzz_1e21_V_per_m2": 0.67, "asymmetry": 0.82}, "Cl1": {"Vzz_1e21_V_per_m2": 9.28, "asymmetry": 0.13, "Vzz_axis": "towards a neighbouring Co", "isotope": "35Cl", "quadrupole_coupling_size_MHz": 18.3, "highest_NQR_line_MHz": 9.2}, "Cl2": {"Vzz_1e21_V_per_m2": 8.54, "asymmetry": 0.25, "Vzz_axis": "towards a neighbouring Co", "isotope": "35Cl", "quadrupole_coupling_size_MHz": 16.9, "highest_NQR_line_MHz": 8.52}}}, "ground_state": {"method": "r²SCAN+rVV10", "program": "dft", "energy_above_hull_meV_per_atom": 182, "magnetic_order": "antiferromagnetic", "kind_of_order_is_decided_in_this_method": false}, "notes_on_the_results": {"notes": ["By Löwdin's projections, Cl1's p orbital along the axis of Vzz holds 1.78 electrons, and the two across it 1.94 each on average; Cl2's p orbital along the axis of Vzz holds 1.79 electrons, and the two across it 1.94 each on average. These counts move charge from anions to cations, so they compare only between sites with like neighbours, and to about 0.03 electron. In our tests an imbalance of under 0.2 electron followed the gradient poorly.", "Where the asymmetry is near 1, Vzz's sign and axis say little.", "The remaining notes are on the crystal's structure and ground state.", "Its volume ends 6% smaller than in the measured structure from which it began. The calculation leaves out thermal and zero-point expansion.", "The magnetic order is undecided, since the lowest states are too close to rank with confidence."]}, "run_times": {"this_property": ["r²SCAN+rVV10 single point with electric field gradients (58 atoms, 72 k-points, spin-polarised): 2.5 min on 16 vCPUs (AMD EPYC).", "r²SCAN+rVV10 single point (58 atoms, 72 k-points, spin-polarised): 5.1 min on 16 vCPUs (AMD EPYC).", "Together these used 2.0 vCPU-hours."]}}